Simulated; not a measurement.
{"formula": "C19H18O", "space_group": "C2", "property": "spin–orbit splittings at the band edges", "method": {"name": "r²SCAN with spin–orbit coupling", "program": "dft", "known_error": "In our tests on 11 semiconductors with no atom heavier than tellurium, r²SCAN's split-off energies were typically 5% under the measured ones (in Carrier and Wei, arXiv:cond-mat/0403409), while its gaps are usually too narrow, and its spin splittings have had only one test against measurement (Sakano et al., arXiv:1205.3005)."}, "notes": ["The bands, and so the gap, were made self-consistent with spin–orbit coupling, with no atom moved.", "Coordinates of k are in the reciprocal axes of the conventional cell.", "The remaining notes are on the crystal's structure and ground state.", "In a crystal of molecules, the gap in r²SCAN+rVV10 was typically 35 to 45% narrower than by G₀W₀ in our tests."], "caution": "The crystal's structure or ground state is in some doubt; see the notes after the results.", "structure": {"cell": {"a": 10.397, "b": 6.24, "c": 10.468, "beta": 100.61}, "sites": [["C", "2a", 0, 0, 0], ["C", "4c", 0.0855, 0.6939, 0.1358], ["C", "4c", 0.1166, 0.4251, 0.3092], ["C", "4c", 0.1103, 0.8828, 0.0814], ["C", "4c", 0.1135, 0.928, 0.6693], ["C", "4c", 0.1732, 0.5629, 0.2287], ["C", "4c", 0.1933, 0.296, 0.4007], ["C", "4c", 0.1711, 0.7973, 0.5882], ["C", "4c", 0.19, 0.0602, 0.7596], ["C", "4c", 0.2375, 0.0006, 0.1112], ["H", "4c", 0.0108, 0.4221, 0.2993], ["H", "4c", 0.014, 0.6343, 0.8862], ["H", "4c", 0.0082, 0.9264, 0.6635], ["H", "4c", 0.1482, 0.193, 0.4633], ["H", "4c", 0.112, 0.6939, 0.5175], ["H", "4c", 0.1434, 0.1558, 0.8242], ["H", "4c", 0.2206, 0.1711, 0.0937], ["H", "4c", 0.1947, 0.4447, 0.9503], ["H", "4c", 0.2152, 0.4786, 0.7877], ["O", "2a", 0, 0.1979, 0]], "relaxed_in": "r²SCAN+rVV10", "starting_structure": "a measured one from the Crystallography Open Database"}, "values": {"r²SCAN_gap_without_the_coupling_eV": 2.74, "r²SCAN_gap_with_the_coupling_eV": 2.74, "valence_top_at": "zone-boundary point k = (1, 0, 0)", "conduction_bottom_at": "zone-boundary point k = (1, 0, 0)", "valence_spin_splitting_meV": 0, "valence_spin_splitting_coefficient_α_eV_Å": "under 0.05", "conduction_spin_splitting_meV": 0, "conduction_spin_splitting_coefficient_α_eV_Å": "under 0.05"}, "ground_state": {"method": "r²SCAN+rVV10", "program": "dft", "energy_above_hull_meV_per_atom": 167, "magnetic_order": "none"}, "notes_on_the_results": {"notes": ["Without the coupling, neither edge is a threefold level that lies clear of the other bands, so no split-off energy is given.", "Spins at the valence edge: the band's two branches lie within 1 meV of each other. Near the zone-boundary point k = (1, 0, 0) they have no splitting that is linear in k, or one with a coefficient under 0.05 eV Å. The fit gives about 0.009, which is too small to be resolved here.", "Spins at the conduction edge: the band's two branches lie within 1 meV of each other. Near the zone-boundary point k = (1, 0, 0) they have no splitting that is linear in k, or one with a coefficient under 0.05 eV Å.", "The remaining notes are on the crystal's structure and ground state.", "The crystal's relaxation moved far from the starting structure.", "Its volume ends 8% smaller than in the measured structure from which it began. The calculation leaves out thermal and zero-point expansion."]}, "run_times": {"this_property": ["r²SCAN single point (38 atoms, 30 k-points): 16 s on 4 vCPUs (AMD EPYC).", "r²SCAN single point (38 atoms, 108 k-points): 18 s on 16 vCPUs (AMD EPYC).", "r²SCAN single point with band energies, 2 runs (38 atoms, 30 k-points): 7 s (bands at 6 k-points) and 15 s (bands at 77 k-points) on 16 vCPUs (AMD EPYC).", "r²SCAN+SOC single point with band energies (38 atoms, 30 k-points, with a search for the band edges over many further k-points): 57 s on 16 vCPUs (AMD EPYC).", "Together these used 27 vCPU-minutes."]}}